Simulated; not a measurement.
{"formula": "Gd2Mn2O7", "space_group": "Fd-3m", "property": "electric field gradients and quadrupole couplings", "method": {"name": "r²SCAN+U (U = 1.7 eV on Mn)", "program": "dft", "known_error": "In our tests on 74 crystals, none a known magnet or with a U, 83 quadrupole couplings lay typically 10% from the measured ones, but small ones can be far off, and in four salts with nearly degenerate d orbitals Fe's Mössbauer splittings were mostly 1.6 to 3 times too large."}, "notes": ["The gradients are for atoms at rest. Vzz is the tensor's principal value of largest size. A coupling is the size of eQVzz/h, for the isotope's tabulated quadrupole moment Q (Stone, IAEA, INDC(NDS)-0833, 2021). A site's number counts its element's sites in the structure's order.", "Spin–orbit coupling is left out, which can move the gradients at and beside Gd. In our tests it moved some heavy elements' by next to nothing, and Bi's in Bi₂Se₃ by over half.", "The gradient at Gd is less sure than the known error says: in our tests on three metals, Gd's was 0.4 to 1.6 times the measured one.", "The gradients are those of the magnetic state, whose order, uneven filling of the orbitals or slight distortion can give a site a gradient or an asymmetry that the structure's symmetry forbids. Where it makes a site's atoms differ, the largest is given. An NQR line leaves out the hyperfine field of that order, which would split it.", "The remaining notes are on the crystal's structure and ground state.", "In our tests on oxides, the gap in r²SCAN with a U missed measured ones by 0.5 eV on average, and was about as often too wide as too narrow.", "r²SCAN+U can choose the wrong magnetic order, or give one to a crystal that really has none."], "caution": "Some of these results are doubtful; see the notes after them.", "values": {"sites": {"Gd": {"Vzz_1e21_V_per_m2": -26.5, "asymmetry": 0.0, "isotope": "155Gd", "quadrupole_coupling_size_MHz": 815, "highest_NQR_line_MHz": 407}, "Mn": {"Vzz_1e21_V_per_m2": 2.27, "asymmetry": 0.0, "Vzz_axis": "along ⟨111⟩", "isotope": "55Mn", "quadrupole_coupling_size_MHz": 18.1, "highest_NQR_line_MHz": 5.44}, "O1": {"Vzz_1e21_V_per_m2": 0.0}, "O2": {"Vzz_1e21_V_per_m2": 7.52, "asymmetry": 0.82, "isotope": "17O", "quadrupole_coupling_size_MHz": 4.66, "highest_NQR_line_MHz": 1.27}}}, "structure": {"origin_choice": 2, "cell": {"a": 10.007}, "sites": [["Gd", "16c", 0, 0, 0], ["Mn", "16d", 0.5, 0.5, 0.5], ["O", "8a", 0.125, 0.125, 0.125], ["O", "48f", 0.4236, 0.125, 0.125]], "relaxed_in": "r²SCAN+U (U = 1.7 eV on Mn)", "starting_structure": "a guess, made by putting other elements into another crystal's structure, and relaxing or resizing it with learned potentials"}, "ground_state": {"method": "r²SCAN+U", "program": "dft", "energy_above_hull_meV_per_atom": 0, "magnetic_order": "ferromagnetic"}, "notes_on_the_results": {"notes": ["Among the atoms of Mn, Vzz lies along 4 different directions.", "By Löwdin's projections, Mn's d orbitals hold 4.93 electrons, and dxy + dx²−y² − (dxz + dyz)/2 − dz² is 0.00, with z along the axis of Vzz. These counts move charge from anions to cations, so they compare only between sites with like neighbours, and to about 0.03 electron. A positive imbalance makes Vzz more positive, but uneven p orbitals, which aren't counted, often outweigh it.", "Where the asymmetry is near 1, Vzz's sign and axis say little.", "The remaining notes are on the crystal's structure and ground state.", "The gap depends on the magnetic order: on the k-points of the final runs in r²SCAN+U, an order with opposed spins at +6.5 meV per Gd or Mn atom has a gap about 0.4 eV wider than the given order's."]}, "run_times": {"this_property": ["r²SCAN+U single point with electric field gradients (22 atoms, 6×6×6 k-mesh, spin-polarised): 1.7 min on 4 vCPUs (Intel Xeon).", "r²SCAN+U single point (22 atoms, 6×6×6 k-mesh, spin-polarised): 2.0 min on 4 vCPUs (Intel Xeon).", "Together these used 15 vCPU-minutes."]}}